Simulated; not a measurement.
{"formula": "Ca2Cu3ZnGe4", "space_group": "P-4m2", "property": "orbital make-up of the electronic states", "method": {"name": "r²SCAN, with Löwdin's projections of the states", "program": "our DFT code", "known_error": "In our tests on 61 crystals, our DFT code and VASP agreed within 0.05 eV on a centre and 1 point on a share nine times in ten, but another choice of orbitals often changes a share by 10 to 60% of itself, and typically moves a centre by 0.1 eV, or by 0.3 for an early metal's d and 0.7 for a metal's p."}, "notes": ["Our DFT code projects the states on free atoms' orbitals, made orthogonal by Löwdin's method, and our own script averages over energy, so counts and shares are approximate.", "A shell's centre is the mean energy of the middle 80% of its filled states, over all its element's atoms, and its marks are the means around their 10% and 90% points. Its count includes its share of the bonds, so a formally empty shell has one too.", "In our tests against measurement (in arXiv:1505.05245 and arXiv:2007.11150), r²SCAN put the d states of Zn and Cd 1.6 to 3.2 eV too high.", "Energies are from the Fermi level, and states are counted down to −12 eV, or −17 for Zn 3d, Ge 4s and Ge 4p. A shell may have gaps between its marks, so its centre is a mean and needn't be a level. Weight in a distant band can pull a mark far out, and the centre too.", "Densities of states are of both spins, and are converged to about 5%, except beside narrow peaks and in dips. Those at the Fermi level are averaged over about 0.1 eV, so beside a steep edge they take in its tail.", "The rest of the states lies in shells that aren't named, such as most elements' outer s, or in no orbital, as between the atoms. Most metals' empty p shells aren't projected on, so their neighbours' counts and shares take in part of that weight.", "The empty d shell of Ca is projected on for the shares, and not for the counts.", "The d shell of Ca is wide enough to take in part of the neighbours' states, so its weight at the Fermi level can be too high."], "structure": {"cell": {"a": 4.099, "c": 10.455}, "sites": [["Ca", "2g", 0, 0.5, 0.2486], ["Cu", "1a", 0, 0, 0], ["Cu", "2g", 0, 0.5, 0.6335], ["Zn", "1b", 0.5, 0.5, 0], ["Ge", "1c", 0.5, 0.5, 0.5], ["Ge", "1d", 0, 0, 0.5], ["Ge", "2g", 0, 0.5, 0.8617]], "relaxed_in": "r²SCAN", "starting_structure": "a calculated one from the Alexandria database"}, "values": {"filled_shells": {"Cu 3d": {"electrons_per_atom": 9.7, "centre_eV": -3.46, "lower_mark_eV": -4.4, "upper_mark_eV": -2.3}, "Zn 3d": {"electrons_per_atom": 9.9, "centre_eV": -7.52, "lower_mark_eV": -7.8, "upper_mark_eV": -7.2}, "Ge 4s": {"electrons_per_atom": 1.6, "centre_eV": -8.61, "lower_mark_eV": -11.0, "upper_mark_eV": -2.9}, "Ge 4p": {"electrons_per_atom": 3.5, "centre_eV": -3.01, "lower_mark_eV": -6.5, "upper_mark_eV": -0.6}}, "states_at_the_fermi_level_per_eV_per_atom": 0.32, "mean_states_per_eV_per_atom_in_ranges_from_the_fermi_level": {"−1.5 to 0 eV": 0.43, "−0.3 to 0 eV": 0.3, "0 to 0.3 eV": 0.33, "0 to 1.5 eV": 0.22}, "shares_at_the_fermi_level_percent": {"Ge 4p": 58, "Ca 3d": 14, "Cu 3d": 13, "Ge 4s": 6, "Zn 3d": 1, "the rest": 9}, "states_at_the_fermi_level_per_eV_per_atom_of_its_element": {"Ca 3d": 0.22, "Cu 3d": 0.14, "Zn 3d": 0.018, "Ge 4s": 0.05, "Ge 4p": 0.47}}, "ground_state": {"method": "r²SCAN", "program": "our DFT code", "energy_above_hull_meV_per_atom": 31, "magnetic_order": "none"}, "notes_on_the_results": {"notes": ["Within 1.5 eV of the Fermi level the density of states, per eV and atom and averaged over about 0.1 eV, is highest (0.52) at −1.35 eV. Within 1.5 eV of the Fermi level it is lowest (0.12) at +1.05 eV."]}, "run_times": {"this_property": ["Our DFT code, r²SCAN single point with density of states, 2 runs (10 atoms, 324 k-points, 1,792-point k-mesh for the density of states): 34 to 37 s each on 16 vCPUs (AMD EPYC).", "Of these, the runs added for the analysis of the shells (methods run: r²SCAN) used 9.9 vCPU-minutes.", "Of these, the runs added for the analysis of the Fermi level (methods run: r²SCAN) used 9.1 vCPU-minutes.", "A calculation may also rest on runs that weren't added for it."]}}